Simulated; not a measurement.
{"material": "amorphous W₇₆Zn₂₄", "nominal_atomic_percent": {"W": 76.0, "Zn": 24.0}, "how_its_cells_were_made": "The learned potential PET-MAD-S 1.6 cooled 6 melts of about 100 atoms (starting temperature 2700 to 3200 K) at 23 to 66 K/ps, with its pressure corrected to DFT's, to 45% of their starting temperature, and then to 300 K in a few ps. VASP, in r²SCAN at one k-point, without spin, then relaxed each glass's atoms and volume at 0 K. So fast a quench leaves more disorder than a real glass has, and the composition may really crystallise or unmix.", "cells": 6, "density": {"method": "The volume that VASP's r²SCAN gave after the learned potential's quench.", "known_error": "Against 31 measured amorphous metals it was 3% high on average, and its root-mean-square error in a change was 9%.", "g_per_cm3": 16.3}, "resistivity": {"method": "Calculated by the Kubo–Greenwood formula, in r²SCAN without spin, by our plane-wave PAW DFT code, at 500 eV on a shifted 3×3×3 mesh. The formula's delta function is broadened to a half-width of 0.1 eV at 1/e of its height. The cells' conductivities are averaged over the axes and then over the cells. The structure is VASP's relaxed one, with no thermal motion, so the temperature enters only by the Fermi function. Spin–orbit coupling, localisation beyond the cell, and a real sample's impurities, voids and surfaces are left out.", "known_error": "It narrowly missed our bar on 93 measured amorphous metals with under 40% of Mn, Fe and Co. It was about 10% low on average, and the root-mean-square error of the logarithm was 26% (32% among films), against 53% for one constant. By a split made afterwards, the 71 that are based on transition metals give 21% against 28%, with 83% of clearly different pairs in the right order, where our bar is 85%. All ten that measure over 300 µΩ cm came out at 0.4 to 0.7 of that. Only one of the 93 held nitrogen, and none was a boride or phosphide of an early transition metal.", "numerical_tests": "In tests on other cells, a 4×4×4 mesh moved seven resistivities by −2 to +7%. In PBEsol, 200 atoms moved three glasses' by about 1%, and raised a better conductor's by 19%. Our own sum on VASP's matrix elements agreed within 3% in three cells, in r²SCAN and PBEsol.", "cautions": ["Some of these results are doubtful; see the notes after them."], "at_300_k_microohm_cm": 168.0, "its_standard_error_over_the_cells": 3.0, "by_cell_microohm_cm": {"1": 175.0, "2": 160.0, "3": 168.0, "4": 161.0, "5": 173.0, "6": 172.0}, "at_other_broadenings_microohm_cm": {"0.05 eV": 174.0, "0.2 eV": 165.0, "0.4 eV": 156.0}, "notes_on_the_results": {"cautions": ["In cells 1, 2 and 6, Bragg reflections are stronger than in most of our glasses, and such partial order can lower the resistivity.", "In cells 5 and 6, the program found no broadening at which the conductivity is level at 300 K.", "Among the checked alloys that were calculated at 100 to 200 µΩ cm, one constant did as well as this method (22%), so a small difference from another such alloy may not be real."]}}, "thermal_conductivity": {"method": "The electrons' part is from the same Kubo–Greenwood sums, in r²SCAN without spin, by our plane-wave PAW DFT code. The vibrations' part is by the harmonic theory of Allen and Feldman, in r²SCAN without spin, by our plane-wave PAW DFT code. That relaxed the atoms of cells 1 and 2 again, and found the force constants by perturbation theory, at 500 eV and Γ with the levels smeared by 0.2 eV. They were interpolated to 4×4×4 wavevectors, and the theory's delta function was given a standard deviation of 0.47 meV. The structure is frozen at every temperature. Anharmonicity and the long free paths of sound waves are left out.", "known_error": "It failed our check on 17 totals from laboratories, with a root-mean-square error of the logarithm of 44%, against 42% for a guess from one resistivity for all. Without one paper's three Fe–Sn films, whose values are indirect, those are 27 and 39%. By a split made afterwards, the seven non-magnetic ones, all bulk glasses of Zr or Pd, give 9 and 15%, but are too few to judge by. The electrons' part has the resistivity's error. In five non-magnetic glasses the vibrations' part was 0.4 to 0.8 of what the measured total leaves after the Wiedemann–Franz law. Only room temperature was compared.", "cautions": ["Some of these results are doubtful; see the notes after them."], "total_at_300_k_w_per_m_k": 4.91, "electrons_part_at_300_k_w_per_m_k": 4.33, "their_lorenz_number_v2_per_k2": 2.43e-08, "vibrations_part_at_300_k_w_per_m_k": 0.58, "total_by_temperature_w_per_m_k": {"100 K": 1.93, "150 K": 2.71, "200 K": 3.45, "250 K": 4.18, "300 K": 4.91, "400 K": 6.37, "500 K": 7.86, "600 K": 9.38}, "notes_on_the_results": {"cautions": ["In cell 2, some interpolated modes away from Γ are imaginary, and are left out."]}}, "thermopower": {"method": "The same Kubo–Greenwood sums, in r²SCAN without spin, by our plane-wave PAW DFT code.", "known_error": "It isn't converged in the mesh or the broadening, and halving or doubling that flipped its sign in about a third of 270 alloys. In three papers' nine glasses, eight of them based on Ca or Ga, its sign was right, and its root-mean-square error was 4 µV/K, against 6 for guessing zero. It didn't follow their changes with composition.", "at_300_k_microvolt_per_k": 1.4, "its_standard_error_over_the_cells": 2.0, "at_other_broadenings_microvolt_per_k": {"0.05 eV": 3.6, "0.2 eV": -0.1}}, "density_of_states": {"method": "Our sums over the same levels, in r²SCAN without spin, by our plane-wave PAW DFT code, each broadened by exp(−x²/s²) with s = 0.15 eV, and counting both spins.", "known_error": "It wasn't checked against measurements. A measured Sommerfeld coefficient is larger than the bare one, by the electrons' coupling to vibrations and spins.", "at_the_fermi_level_per_ev_and_atom": 0.55, "bare_sommerfeld_coefficient_mj_per_k2_and_mole_of_atoms": 1.3, "by_depth_below_the_fermi_level_per_ev_and_atom": {"0.5 eV": 0.68, "1 eV": 0.8, "1.5 eV": 0.91, "2 eV": 1.01, "2.5 eV": 1.07, "3 eV": 1.07, "3.5 eV": 0.81, "4 eV": 0.58, "4.5 eV": 0.6, "5 eV": 0.65, "5.5 eV": 0.52, "6 eV": 0.3, "6.5 eV": 0.22, "7 eV": 0.48, "7.5 eV": 2.62, "8 eV": 1.75}}, "thermodynamics": {"method": "Our harmonic sums over the modes of cells 1 and 2, in r²SCAN without spin, by our plane-wave PAW DFT code, at constant volume and with no part for electrons or spins.", "known_error": "They weren't checked against measurements. They leave out anharmonicity, expansion, the glass transition and the configurational entropy.", "heat_capacity_j_per_g_k": {"100 K": 0.112, "150 K": 0.135, "200 K": 0.145, "250 K": 0.15, "300 K": 0.153, "400 K": 0.156, "500 K": 0.158, "600 K": 0.158}, "vibrational_entropy_at_300_k_j_per_k_and_mole_of_atoms": 37.0, "zero_point_energy_mev_per_atom": 26.9}, "notes_on_the_results": {"remarks": ["2 of the 6 melts showed Bragg peaks at first, and ended amorphous only when cooled again, faster."]}, "run_times": ["r²SCAN ground state and Kubo–Greenwood sums in our DFT code, 6 runs (100 atoms): 233 to 310 s each on 16 vCPUs (AMD EPYC).", "r²SCAN relaxation, perturbation theory and Allen–Feldman sums in our DFT code, 2 runs (100 atoms): 789 to 839 s each on 16 vCPUs (AMD EPYC)."]}